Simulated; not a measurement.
{"formula": "Ti3Co2Pd2As4", "space_group": "Pm", "property": "band gap", "method": {"name": "HSE06, without phonons or spin–orbit coupling", "program": "dft", "known_error": "In our tests HSE06 closed several narrow gaps, of up to 0.3 eV, and an optical one of 0.75 eV. A zero can also be false where the real crystal has a lower symmetry."}, "notes": ["The run keeps the crystal's symmetry, so it could miss a gap that needs orbitals or charges to order.", "The remaining notes are on the crystal's structure and ground state.", "r²SCAN puts the magnetic metals Cr, Fe and Co too low in energy beside many of their compounds, so one that has been made can seem unstable, most of all where that element is among its competing phases.", "r²SCAN can give a metal moments that are too large, or that the real one lacks, and can choose the wrong order."], "caution": "The crystal's structure or ground state is in some doubt; see the notes after the results.", "structure": {"cell": {"a": 6.287, "b": 3.773, "c": 7.191, "beta": 91.36}, "sites": [["Ti", "1a", 0, 0, 0], ["Ti", "1a", 0.4928, 0, 0.8713], ["Ti", "1b", 0.5562, 0.5, 0.4798], ["Co", "1a", 0.4028, 0, 0.2316], ["Co", "1b", 0.6527, 0.5, 0.1202], ["Pd", "1a", 0.8827, 0, 0.6108], ["Pd", "1b", 0.1869, 0.5, 0.746], ["As", "1a", 0.2815, 0, 0.5336], ["As", "1a", 0.7726, 0, 0.2846], ["As", "1b", 0.2736, 0.5, 0.0926], ["As", "1b", 0.7704, 0.5, 0.8169]], "relaxed_in": "r²SCAN", "starting_structure": "a calculated one from the Open Quantum Materials Database"}, "values": {"band_gap_eV": 0.0}, "ground_state": {"method": "r²SCAN", "program": "dft", "energy_above_hull_meV_per_atom": 82, "band_gap_eV": 0.0, "magnetic_order": "ferromagnetic", "kind_of_order_is_decided_in_this_method": false}, "notes_on_the_results": {"notes": ["Neither spin has a gap at the Fermi level in HSE06.", "The remaining notes are on the crystal's structure and ground state.", "The magnetic order is undecided, since the lowest states are too close to rank with confidence."]}, "run_times": {"this_property": ["HSE06 single point with band energies (11 atoms, 105 k-points, bands at 16 k-points, spin-polarised): 3.4 min on 16 vCPUs (AMD EPYC).", "HSE06 single point (11 atoms, 105 k-points, spin-polarised): 2.1 min on 16 vCPUs (AMD EPYC).", "Together these used 88 vCPU-minutes."]}}